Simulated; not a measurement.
{"formula": "ScMgZr", "space_group": "P4/nmm", "property": "Bader charges", "method": {"name": "r²SCAN, with Bader's analysis of the density", "program": "our DFT code", "known_error": "In our tests on over 100 crystals, our DFT code's and VASP's mean charges of an element differed by 0.01 e in the median, and by about 0.3 e at most, in perchlorates, where our DFT code's match a calculation with all the electrons."}, "notes": ["A Bader charge is not an oxidation state: in a salt it's usually smaller, and in an alloy it also counts how the atoms share the space.", "Our own script averages the atoms' charges, and gives any maximum of the density on a bond between two like atoms of a non-metal or metalloid to those atoms.", "Electrons between the atoms, as in an electride, count as an atom's unless the density has a maximum there."], "caution": "The crystal's structure or ground state is in some doubt; see the notes after the results.", "values": {"mean_charges_e": {"Sc": 0.99, "Mg": -0.34, "Zr": -0.65}, "mean_basin_volumes_Å3": {"Sc": 16.2, "Mg": 25.1, "Zr": 28.8}}, "structure": {"origin_choice": 2, "cell": {"a": 3.236, "c": 13.414}, "sites": [["Sc", "2c", 0.25, 0.25, 0.2489], ["Mg", "2c", 0.25, 0.25, 0.579], ["Zr", "2c", 0.25, 0.25, 0.9144]], "relaxed_in": "r²SCAN", "starting_structure": "a calculated one from the Alexandria database"}, "ground_state": {"method": "r²SCAN", "program": "our DFT code", "energy_above_hull_meV_per_atom": 19, "magnetic_order": "none"}, "notes_on_the_results": {"notes": ["The remaining notes are on the crystal's structure and ground state.", "Another structure of this formula, one from Alexandria in space group I4mm, lies 10 meV per atom below the crystal."]}, "run_times": {"this_property": ["Our DFT code, r²SCAN single point with Bader charges (6 atoms, 676 k-points): 15 s on 4 vCPUs (AMD EPYC)."]}}